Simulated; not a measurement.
{"formula": "FeTiTaO6", "space_group": "P4_2nm", "property": "surface energy and band edges", "of": {"face": "(1 0 0)", "termination": "3 O, with FeTiTa at 0.92 Å beneath it as cut"}, "method": {"name": "r²SCAN+U (U = 2.5 eV on Fe and 1.4 eV on Ti) on a slab, with HSE06 for the band edges that are marked so", "program": "dft", "known_error": "Magnets with a gap are untested, and on ten faces of other crystals ionisation energies were on average 0.8 eV too low in r²SCAN and 0.4 eV off in HSE06, and up to 1.7 and 1.1 too low. No slab in those tests had a U."}, "notes": ["Those differ slightly, which adds to the error of any difference between the runs, and can by itself fail a check.", "The slab was started in the crystal's magnetic order, and no other was tried at the face.", "The band edges are the crystal's own, and leave out the face's states in the gap.", "The moments are sizes, for each element's outermost atoms, however deep those lie. Each is within a sphere whose radius is about 0.4 of its atom's shortest bond, so a change in that bond at the face changes the value by that alone.", "The cut breaks 4.7 Fe–O (2.02 Å), 4.7 Ta–O (1.99 Å) and 4.7 Ti–O (1.97 Å) bonds per nm², for the two new faces together.", "With a U, the d or f electrons at a face may have several states, and no other was sought.", "The slab is bare and stoichiometric. A learned potential (PET-OMat) chose its cut and starting positions, from which r²SCAN+U relaxed it, with its middle held. A reconstruction may have been missed.", "The values leave out spin–orbit coupling.", "The remaining notes are on the crystal's structure and ground state.", "In our tests on oxides, the gap in r²SCAN with a U missed measured ones by 0.5 eV on average, and was about as often too wide as too narrow.", "r²SCAN+U can choose the wrong magnetic order, or give one to a crystal that really has none."], "values": {"surface_energy_J_per_m2": 1.13, "ionisation_energy_eV": 7.99, "electron_affinity_eV": 5.56, "ionisation_energy_hse06_eV": 8.77, "electron_affinity_hse06_eV": 5.33, "gap_at_face_eV": 2.24, "filled_surface_states_above_valence_top_eV": 0.18, "tensile_surface_stress_averaged_over_directions_N_per_m": 0.3, "outer_atoms_move_out_from_slab_middle_A": {"O": 0.06}, "moment_within_spheres_of_topmost_atoms_μB": {"Fe": 3.86}, "their_moment_within_spheres_in_the_crystal_μB": {"Fe": 4.02}}, "structure": {"cell": {"a": 4.654, "c": 9.057}, "sites": [["Fe", "2a", 0, 0, 0], ["Ti", "2a", 0, 0, 0.3319], ["Ta", "2a", 0, 0, 0.6661], ["O", "4c", 0.1928, 0.1928, 0.4977], ["O", "4c", 0.1971, 0.1971, 0.1698], ["O", "4c", 0.2004, 0.2004, 0.8282]], "relaxed_in": "r²SCAN+U (U = 2.5 eV on Fe and 1.4 eV on Ti)", "starting_structure": "a calculated one from the Materials Project", "slab": {"atoms": 108, "thickness_A": 27.9, "surface_cell": {"a": 4.65, "b": 9.06, "gamma": 90.0}}}, "ground_state": {"method": "r²SCAN+U", "program": "dft", "energy_above_hull_meV_per_atom": 14, "magnetic_order": "antiferromagnetic"}, "run_times": {"this_property": ["The learned potential PET-OMat, first guess at the structure, which DFT may not use (36 atoms): 9 s on 4 vCPUs (Intel Xeon).", "The learned potential PET-OMat, screening and relaxations of candidate slabs, 5 runs: from 11 s (at most 96 atoms) to 11 min (at most 200 atoms, 8 faces) on 16 vCPUs (AMD EPYC), summing to 20 min.", "r²SCAN+U relaxation in a fixed cell (144 atoms, 4 k-points, spin-polarised, cell with vacuum, 6 steps): 3.6 min on 16 vCPUs (AMD EPYC).", "r²SCAN+U single point (144 atoms, 6 k-points, spin-polarised, cell with vacuum): 3.5 min on 16 vCPUs (AMD EPYC).", "r²SCAN+U single point (36 atoms, 48 k-points, spin-polarised): 1.8 min on 4 vCPUs (Intel Xeon 6975P-C).", "r²SCAN+U relaxation in a fixed cell, 3 runs (spin-polarised, cell with vacuum): from 1.8 min (72 atoms, 8 k-points, 8 steps) to 10 min (216 atoms, 4 k-points, 8 steps) on 16 vCPUs (AMD EPYC), summing to 15 min.", "r²SCAN+U single point, 7 runs (spin-polarised): from 24 s (72 atoms, 6 k-points, cell with vacuum) to 8.0 min (216 atoms, 6 k-points, cell with vacuum) on 16 vCPUs (AMD EPYC), summing to 16 min.", "r²SCAN+U single point with band energies, 3 runs (spin-polarised): from 17 s (36 atoms, 45 k-points, bands at 1 k-point) to 19 min (216 atoms, 6 k-points, bands at 14 k-points, cell with vacuum) on 16 vCPUs (AMD EPYC), summing to 26 min.", "HSE06 single point with band energies (36 atoms, 45 k-points, bands at 7 k-points, spin-polarised): 2.1 min on 32 vCPUs (AMD EPYC).", "HSE06 single point, 2 runs (spin-polarised, cell with vacuum): 4.2 min (72 atoms, 6 k-points) and 7.3 min (144 atoms, 2 k-points) on 16 vCPUs (AMD EPYC).", "r²SCAN+U single point (180 atoms, 6 k-points, spin-polarised, cell with vacuum): 43 min on 32 vCPUs (AMD EPYC).", "r²SCAN+U single point, out of memory (180 atoms, 36 k-points, spin-polarised, cell with vacuum): 77 s on 32 vCPUs (Intel Xeon).", "Together these used 50 vCPU-hours.", "These runs were for 3 cuts of its faces together."]}}